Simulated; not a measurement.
{"material": "In(101) on Ta-ended Ta₂AlC(0001) (211 MAX structure)", "family": "metal films on conducting carbides and nitrides", "design": {"metal": "In(101)", "substrate": "Ta2AlC(0001):Ta"}, "interface": "In(101) on Ta-ended Ta₂AlC(0001) (211 MAX structure)", "metal_structure": "body-centred tetragonal", "model": "A clean film on a clean face, at 0 K. It is strained to a common cell with at least six of its atoms to a layer, and never to a smaller one or a multiple of that, even where the two lattices match, so it usually meets the face at many different sites. The work of adhesion is the work to part them, or twice the metal's surface energy if that is less. The contact angle follows from it by the Young–Dupré equation.", "method": "r²SCAN+rVV10 with PAW at 450 eV, in the DFT code. The learned potential PET-MAD searched for the face's reconstruction and the film's placing, and DFT relaxed the lowest that it found, with the ceramic's lower half held and the film's outer layers rigid. There is no dipole correction. Each material's crystal and surface energy, and an insulator's band edges, were calculated once beforehand, and aren't among this design's timed runs.", "check_against_measurements": {"summary": "The work of adhesion was compared with published wetting, mostly read at second hand (Samsonov 1980, Xiao 1996, Nicholas 1998, Frage 2002, and others). Nearly all is of liquid drops, whose works were divided by 0.78, the median ratio of the liquids' measured tensions to the calculated surface energies. Only six pairs on these crystals were scored, too few for a verdict. Changes between Ag, Cu, Co and Ni on TiN were 0.89 J/m² off, against 1.68 for predicting none. The one change of substrate was 2.7 J/m² off, against a single doubtful angle for Co on ZrN, so the least change is supported only for a change of metal. On TiN and TiC, Ag, Cu, Co and Sn came out 0.5 to 1.2 J/m² too high. Pairs that reacted in the laboratory or were disputed were left out, though some are allowed here, such as Co on TiC. The angle was not scored, and the height is unchecked. Those six are all on the rock salt structure. Two that were found later, Cu on Mo₂C and Ag on Ti₂SnC, were missed by 0.1 and 0.2 J/m². The second was calculated to wet fully, so its value is just twice silver's surface energy. The other structures are unchecked, as are films of Sb, Bi and compounds.", "properties": {"work of adhesion": {"bar": "missed, with an error in a change of 1.30 J/m² where at most 0.45 was allowed, on 4 independent changes where 8 were needed", "least_change_taken_as_resolved": "1.5 J/m²"}}}, "warnings": ["This face's ending names its highest atoms, or an ionic crystal's highest cation, which needn't make up its whole outer plane."], "caution": "Some of these results are doubtful; see the notes after them.", "work_of_adhesion_J_per_m2": 1.03, "work_to_part_J_per_m2": 3.13, "work_to_part_before_sides_relax_J_per_m2": 3.3, "work_to_part_by_PET_MAD_J_per_m2": 2.76, "given_back_as_sides_relax_J_per_m2": {"film": 0.15, "ceramic": 0.03}, "contact_angle_degrees": 0, "metal_surface_energy_J_per_m2": 0.52, "ceramic_surface_energy_mean_of_both_faces_J_per_m2": 2.78, "first_layer_above_highest_ceramic_atom_angstrom": 2.4, "first_layer_to_nearest_ceramic_atom": {"In–Al": {"least_angstrom": 7.31, "mean_angstrom": 7.33, "film_atoms": 10, "film_atoms_near_the_least": 10, "near_means_within_angstrom": 0.35}, "In–Ta": {"least_angstrom": 2.89, "mean_angstrom": 2.94, "film_atoms": 10, "film_atoms_near_the_least": 10, "near_means_within_angstrom": 0.35}, "In–C": {"least_angstrom": 3.67, "mean_angstrom": 3.88, "film_atoms": 10, "film_atoms_near_the_least": 8, "near_means_within_angstrom": 0.35}}, "in_the_top_angstrom_of_a_cell_of_the_bare_face": "1 Ta", "area_angstrom2": 97.9, "film_principal_strains": [0.0429, -0.0122], "angle_as_laid_between_film_shortest_in_plane_bond_and_face_shortest_repeat_degrees": 30.0, "k_mesh": [4, 2, 1], "crystals": ["Ta₂AlC is indexed in P63/mmc, with a = 3.069 Å, c = 13.909 Å, as DFT relaxed it. It started from the Materials Project's entry mp-1025441, which PET-MAD relaxed first."], "structure_relaxed_by_PET_MAD": {"cell_angstrom": [[-6.137, 0.0, 0.0], [0.0, -15.945, 0.0], [0.0, 0.0, 33.248]], "elements": ["Al", "Al", "Al", "Al", "Al", "Al", "Al", "Al", "Al", "Al", "Al", "Al", "Ta", "Ta", "Ta", "Ta", "Ta", "Ta", "Ta", "Ta", "Ta", "Ta", "Ta", "Ta", "C", "C", "C", "C", "C", "C", "C", "C", "C", "C", "C", "C", "Ta", "Ta", "Ta", "Ta", "Ta", "Ta", "Ta", "Ta", "Ta", "Ta", "Ta", "Ta", "Al", "Al", "Al", "Al", "Al", "Al", "Al", "Al", "Al", "Al", "Al", "Al", "Ta", "Ta", "Ta", "Ta", "Ta", "Ta", "Ta", "Ta", "Ta", "Ta", "Ta", "Ta", "C", "C", "C", "C", "C", "C", "C", "C", "C", "C", "C", "C", "Ta", "Ta", "Ta", "Ta", "Ta", "Ta", "Ta", "Ta", "Ta", "Ta", "Ta", "Ta", "In", "In", "In", "In", "In", "In", "In", "In", "In", "In", "In", "In", "In", "In", "In", "In", "In", "In", "In", "In", "In", "In", "In", "In", "In", "In", "In", "In", "In", "In", "In", "In", "In", "In", "In", "In", "In", "In", "In", "In"], "positions_angstrom": [[-4.606, -11.515, 5.5], [-1.537, -11.515, 5.5], [-3.071, -8.857, 5.5], [-4.606, -6.2, 5.5], [-0.003, -8.857, 5.5], [-1.537, -6.2, 5.5], [-3.071, -3.542, 5.5], [-4.606, -0.884, 5.5], [-0.003, -3.542, 5.5], [-1.537, -0.884, 5.5], [-3.071, -14.172, 5.5], [-0.003, -14.172, 5.5], [-3.074, -12.399, 7.719], [-0.006, -12.399, 7.719], [-1.54, -9.741, 7.719], [-3.074, -7.084, 7.719], [-4.609, -9.741, 7.719], [-0.006, -7.084, 7.719], [-1.54, -4.426, 7.719], [-3.074, -1.768, 7.719], [-4.609, -4.426, 7.719], [-0.006, -1.768, 7.719], [-1.54, -15.056, 7.719], [-4.609, -15.056, 7.719], [-4.606, -13.286, 8.976], [-1.537, -13.286, 8.976], [-3.072, -10.629, 8.976], [-4.606, -7.971, 8.976], [-0.003, -10.629, 8.976], [-1.537, -7.971, 8.976], [-3.072, -5.314, 8.976], [-4.606, -2.656, 8.976], [-0.003, -5.314, 8.976], [-1.537, -2.656, 8.976], [-3.072, -15.944, 8.976], [-0.003, -15.944, 8.976], [-4.603, -11.516, 10.237], [-1.534, -11.516, 10.237], [-3.069, -8.858, 10.237], [-4.603, -6.201, 10.237], [0.0, -8.858, 10.237], [-1.534, -6.201, 10.237], [-3.069, -3.543, 10.237], [-4.603, -0.886, 10.237], [0.0, -3.543, 10.237], [-1.534, -0.886, 10.237], [-3.069, -14.174, 10.237], [0.0, -14.174, 10.237], [-3.075, -12.428, 12.501], [-0.005, -12.427, 12.5], [-1.541, -9.774, 12.482], [-3.076, -7.096, 12.472], [-4.608, -9.776, 12.484], [-0.006, -7.098, 12.471], [-1.541, -4.418, 12.475], [-3.075, -1.743, 12.493], [-4.61, -4.418, 12.475], [-0.006, -1.744, 12.491], [-1.54, -15.05, 12.508], [-4.61, -15.051, 12.507], [-4.605, -11.546, 14.75], [-1.538, -11.543, 14.748], [-3.073, -8.865, 14.697], [-4.609, -6.204, 14.689], [-6.142, -8.869, 14.694], [-1.538, -6.206, 14.689], [-3.073, -3.532, 14.698], [-4.613, -0.874, 14.759], [-6.142, -3.53, 14.701], [-1.531, -0.873, 14.758], [-3.072, -14.181, 14.792], [-6.14, -14.177, 14.79], [-4.604, -13.298, 16.068], [-1.536, -13.293, 16.06], [-3.068, -10.625, 15.997], [-4.612, -7.965, 15.93], [-6.139, -10.623, 15.996], [-1.53, -7.961, 15.931], [-3.075, -5.327, 15.918], [-4.606, -2.67, 15.977], [-6.141, -5.317, 15.94], [-1.536, -2.674, 15.98], [-3.071, -0.02, 16.053], [-6.139, -0.018, 16.055], [-3.068, -12.372, 17.302], [-6.14, -12.371, 17.3], [-1.537, -9.704, 17.191], [-3.074, -7.093, 17.24], [-4.604, -9.715, 17.19], [-6.135, -7.089, 17.227], [-1.556, -4.464, 17.184], [-3.066, -1.804, 17.233], [-4.6, -4.45, 17.19], [-6.141, -1.823, 17.274], [-1.532, -15.07, 17.301], [-4.61, -15.076, 17.306], [-6.147, -14.155, 19.725], [-10.756, -11.231, 19.677], [-7.688, -17.104, 19.676], [-9.198, -14.17, 19.722], [-6.158, -20.184, 19.634], [-10.702, -17.322, 19.706], [-7.654, -23.964, 19.667], [-9.228, -21.089, 19.652], [-7.691, -11.224, 19.67], [-10.758, -24.024, 19.664], [-4.475, -11.733, 22.54], [-7.524, -10.413, 22.477], [-4.528, -14.937, 22.328], [-7.595, -13.647, 22.398], [-4.43, -18.125, 22.519], [-7.506, -16.892, 22.56], [-4.575, -21.266, 22.298], [-7.649, -20.039, 22.277], [-4.393, -24.466, 22.531], [-7.467, -23.155, 22.485], [-6.186, -11.879, 25.049], [-9.255, -10.284, 25.049], [-6.186, -15.068, 25.049], [-9.255, -13.474, 25.049], [-6.186, -18.257, 25.049], [-9.255, -16.663, 25.049], [-6.186, -21.446, 25.049], [-9.255, -19.852, 25.049], [-6.186, -24.635, 25.049], [-9.255, -23.041, 25.049], [-4.964, -13.474, 27.748], [-8.033, -11.879, 27.748], [-4.964, -16.663, 27.748], [-8.033, -15.068, 27.748], [-4.964, -19.852, 27.748], [-8.033, -18.257, 27.748], [-4.964, -23.041, 27.748], [-8.033, -21.446, 27.748], [-4.964, -10.284, 27.748], [-8.033, -24.635, 27.748]]}, "structure_relaxed_by_DFT": {"cell_angstrom": [[-6.137, 0.0, 0.0], [0.0, -15.945, 0.0], [0.0, 0.0, 33.248]], "elements": ["Al", "Al", "Al", "Al", "Al", "Al", "Al", "Al", "Al", "Al", "Al", "Al", "Ta", "Ta", "Ta", "Ta", "Ta", "Ta", "Ta", "Ta", "Ta", "Ta", "Ta", "Ta", "C", "C", "C", "C", "C", "C", "C", "C", "C", "C", "C", "C", "Ta", "Ta", "Ta", "Ta", "Ta", "Ta", "Ta", "Ta", "Ta", "Ta", "Ta", "Ta", "Al", "Al", "Al", "Al", "Al", "Al", "Al", "Al", "Al", "Al", "Al", "Al", "Ta", "Ta", "Ta", "Ta", "Ta", "Ta", "Ta", "Ta", "Ta", "Ta", "Ta", "Ta", "C", "C", "C", "C", "C", "C", "C", "C", "C", "C", "C", "C", "Ta", "Ta", "Ta", "Ta", "Ta", "Ta", "Ta", "Ta", "Ta", "Ta", "Ta", "Ta", "In", "In", "In", "In", "In", "In", "In", "In", "In", "In", "In", "In", "In", "In", "In", "In", "In", "In", "In", "In", "In", "In", "In", "In", "In", "In", "In", "In", "In", "In", "In", "In", "In", "In", "In", "In", "In", "In", "In", "In"], "positions_angstrom": [[-4.606, -11.515, 5.5], [-1.537, -11.515, 5.5], [-3.071, -8.857, 5.5], [-4.606, -6.2, 5.5], [-0.003, -8.857, 5.5], [-1.537, -6.2, 5.5], [-3.071, -3.542, 5.5], [-4.606, -0.884, 5.5], [-0.003, -3.542, 5.5], [-1.537, -0.884, 5.5], [-3.071, -14.172, 5.5], [-0.003, -14.172, 5.5], [-3.074, -12.399, 7.719], [-0.006, -12.399, 7.719], [-1.54, -9.741, 7.719], [-3.074, -7.084, 7.719], [-4.609, -9.741, 7.719], [-0.006, -7.084, 7.719], [-1.54, -4.426, 7.719], [-3.074, -1.768, 7.719], [-4.609, -4.426, 7.719], [-0.006, -1.768, 7.719], [-1.54, -15.056, 7.719], [-4.609, -15.056, 7.719], [-4.606, -13.286, 8.976], [-1.537, -13.286, 8.976], [-3.072, -10.629, 8.976], [-4.606, -7.971, 8.976], [-0.003, -10.629, 8.976], [-1.537, -7.971, 8.976], [-3.072, -5.314, 8.976], [-4.606, -2.656, 8.976], [-0.003, -5.314, 8.976], [-1.537, -2.656, 8.976], [-3.072, -15.944, 8.976], [-0.003, -15.944, 8.976], [-4.603, -11.516, 10.237], [-1.534, -11.516, 10.237], [-3.069, -8.858, 10.237], [-4.603, -6.201, 10.237], [0.0, -8.858, 10.237], [-1.534, -6.201, 10.237], [-3.069, -3.543, 10.237], [-4.603, -0.886, 10.237], [0.0, -3.543, 10.237], [-1.534, -0.886, 10.237], [-3.069, -14.174, 10.237], [0.0, -14.174, 10.237], [-3.063, -12.411, 12.46], [0.004, -12.41, 12.462], [-1.532, -9.752, 12.456], [-3.066, -7.084, 12.453], [-4.597, -9.752, 12.457], [0.003, -7.088, 12.452], [-1.529, -4.438, 12.45], [-3.066, -1.766, 12.456], [-4.601, -4.438, 12.45], [0.004, -1.77, 12.456], [-1.53, -15.05, 12.464], [-4.597, -15.05, 12.464], [-4.595, -11.527, 14.688], [-1.53, -11.524, 14.687], [-3.062, -8.858, 14.676], [-4.599, -6.2, 14.684], [-6.132, -8.859, 14.672], [-1.528, -6.2, 14.682], [-3.064, -3.549, 14.669], [-4.599, -0.88, 14.683], [-6.133, -3.551, 14.68], [-1.527, -0.88, 14.684], [-3.064, -14.17, 14.704], [-6.131, -14.171, 14.702], [-4.596, -13.294, 15.976], [-1.525, -13.29, 15.969], [-3.061, -10.628, 15.948], [-4.598, -7.962, 15.931], [-6.134, -10.626, 15.943], [-1.522, -7.957, 15.932], [-3.067, -5.33, 15.929], [-4.597, -2.663, 15.924], [-6.136, -5.318, 15.954], [-1.526, -2.668, 15.928], [-3.065, -0.004, 15.95], [-6.133, -0.012, 15.956], [-3.053, -12.395, 17.211], [-6.127, -12.386, 17.207], [-1.528, -9.722, 17.152], [-3.06, -7.097, 17.206], [-4.598, -9.735, 17.145], [-6.122, -7.091, 17.192], [-1.556, -4.437, 17.163], [-3.055, -1.776, 17.145], [-4.587, -4.424, 17.166], [-6.129, -1.793, 17.179], [-1.53, -15.066, 17.196], [-4.605, -15.07, 17.2], [-6.151, -14.184, 19.627], [-10.7, -11.288, 19.598], [-7.659, -17.162, 19.587], [-9.197, -14.231, 19.62], [-6.152, -20.245, 19.613], [-10.674, -17.422, 19.607], [-7.598, -23.966, 19.618], [-9.243, -21.16, 19.618], [-7.632, -11.286, 19.601], [-10.702, -24.066, 19.599], [-4.456, -11.702, 22.473], [-7.49, -10.429, 22.407], [-4.483, -14.878, 22.25], [-7.548, -13.674, 22.302], [-4.395, -18.057, 22.46], [-7.474, -16.863, 22.469], [-4.478, -21.22, 22.29], [-7.571, -20.025, 22.248], [-4.336, -24.457, 22.468], [-7.419, -23.169, 22.438], [-6.225, -11.878, 24.935], [-9.294, -10.284, 24.935], [-6.225, -15.068, 24.935], [-9.294, -13.473, 24.935], [-6.225, -18.257, 24.935], [-9.294, -16.662, 24.935], [-6.225, -21.446, 24.935], [-9.294, -19.851, 24.935], [-6.225, -24.635, 24.935], [-9.294, -23.04, 24.935], [-5.003, -13.473, 27.634], [-8.072, -11.878, 27.634], [-5.003, -16.662, 27.634], [-8.072, -15.068, 27.634], [-5.003, -19.851, 27.634], [-8.072, -18.257, 27.634], [-5.003, -23.04, 27.634], [-8.072, -21.446, 27.634], [-5.003, -10.284, 27.634], [-8.072, -24.635, 27.634]]}, "work_of_adhesion_is_capped": "The calculated work to part is larger than the metal's own work of cohesion, so the work of adhesion is the latter. The work to part is the interface's, and a margin of under about 0.1 J/m² doesn't settle which would break first.", "notes_on_the_results": {"warnings": ["The first layer's atoms have moved sideways against one another by 1.0 Å in rms, so that layer has turned or rearranged under the rest of the film, and the results are for that structure. In PET-MAD this placing takes 2.76 J/m² to part, against a median of 2.75 for all 16."]}, "run_times": ["search of a film's placings with PET-MAD (136 atoms): 133 s on 16 vCPUs (AMD EPYC).", "r²SCAN+rVV10 relaxation of a slab, 5 runs (40 to 136 atoms): 35 to 415 s each on 16 vCPUs (AMD EPYC)."]}